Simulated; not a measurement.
{"material": "CuS on GaN(0001)", "family": "contacts to nitride semiconductors", "design": {"semiconductor": "GaN", "face": "(0001)", "contact": "CuS"}, "name": "CuS on GaN(0001)", "semiconductor": "GaN", "semiconductor_face": "(0001)", "contact": "CuS", "contact_structure": "relaxed from COD 9009723", "contact_space_group": "P6_3/mmc", "spin": "none, so any magnetic order is left out", "terminating_element": null, "segregated_element": null, "method": "Periodic cells of alternating semiconductor and contact, each with two interfaces and its own orientation of the contact, which takes the strain. The learned potential PET-MAD chose each cell's endings and arrangement. Our DFT code then relaxed all but the semiconductor's middle in r²SCAN (PAW, 480 eV). A barrier joins r²SCAN's Fermi level to the bulk's HSE06 band edges through the electrostatic potential in that middle, with spin–orbit coupling in the valence edge. It is the named face's, and the interface energy is the mean of that face's and the opposite one's. The interface energy is against the bulk semiconductor and the strained contact, whose strain energy is the learned potential's, at the chemical potentials given, which are in the middle of any range that is left free, and against the pure element for any added atoms. That with no reservoir has each cell at the potentials that favour it least, of those that the two crystals allow. A relaxation has settled once its forces are under 0.12 eV/Å and the next step promises under 0.03 eV, or once they are under 0.35 eV/Å and two steps have gained under 0.03 eV.", "check_against_measurements": {"summary": "This method failed its comparison with measurements on such contacts. Against published electron barriers of 13 contacts on GaN and AlN, it was 1.16 eV off (root mean square), though studies of n-type and p-type layers differ by more than that among themselves. Within one study, the difference between two contacts was 1.00 eV off, which is worse than the 0.42 eV of predicting none. AlGaN₂, BN, most compounds and interface energies are unchecked. That comparison came before the search was made to favour stoichiometric faces, and a rerun of most of its cases was still worse than predicting none. The calculated gaps of GaN and AlN are 3.15 and 5.61 eV, against a measured 3.43 (Liu et al., MRS Proceedings) and 6.02 (Physical Review B 82, 075208, 2010). So these values are this method's, and aren't known to be a real contact's.", "properties": {}}, "notes": ["with one cell, the barrier is that of the arrangement found, and another search could give a different one", "on this polar face the barrier is rough, as the potential's slope in the semiconductor's middle is followed in a straight line to the face", "every interface is clean and at 0 K; the search lets the outer 3 to 4 Å of each crystal mix, which for a reactive metal can take up most or all of the contact, as that may be only 11 Å thick", "the search is short and can miss the lowest arrangement, and the barriers have no image lowering or band bending", "the k-mesh is shifted to leave out the zone's centre, so states at a band's very edge aren't sampled; a negative barrier means that the Fermi level lies in the band, and its size is rough", "VASP supplied the band edges' small steps from the k-mesh to the true extrema, and the spin–orbit shift", "in choosing the cells, any more or less N than a stoichiometric face has was priced at whichever end of the semiconductor's range of chemical potentials favours it least", "the search could add or remove outer atoms, so the element that meets the contact needn't be the one that usually ends this face"], "caution": "Some of these results are doubtful; see the notes after them.", "electron_barrier_eV": 0.67, "hole_barrier_eV": 2.48, "hse06_band_gap_eV": 3.15, "interface_energy_J_per_m2": 2.12, "interface_energy_with_no_reservoir_J_per_m2": 2.18, "values_are": "means over the cells", "cells_without_a_result": 0, "barrier_standard_error_eV": 0.27, "barrier_standard_error_is": "from the 0.27 eV by which such a contact's cells usually scatter", "chemical_potentials_against_the_elements_eV": {"Ga": -0.65, "N": -0.65, "Cu": -0.28, "S": -0.28}, "cells": [{"contact_face": "(0001)", "contact_strains_percent": [-2.3, -2.3], "area_angstrom2": 35.2, "formula": "Cu17Ga36N36S18", "electron_barrier_eV": 0.67, "hole_barrier_eV": 2.48, "interface_energy_J_per_m2": 2.12, "rough_electron_barrier_at_the_opposite_face_eV": 2.31, "k_mesh": [6, 6, 1], "largest_force_eV_per_angstrom": 0.038, "relaxation_settled": true, "thickest_mixed_layer_angstrom": 0.0, "contact_atoms": 35, "contact_atoms_over_3.6_angstrom_from_the_semiconductors": 25, "structure_from_the_learned_potential": {"lattice_angstrom": [[6.377, 0.0, 0.0], [-3.188, 5.523, 0.0], [-0.164, -1.551, 41.249]], "species": ["S", "S", "S", "Cu", "Cu", "Cu", "S", "S", "Cu", "Cu", "Cu", "S", "N", "N", "N", "N", "Ga", "Ga", "Ga", "Ga", "N", "N", "N", "N", "Ga", "Ga", "Ga", "Ga", "N", "N", "N", "N", "Ga", "Ga", "Ga", "Ga", "N", "N", "N", "N", "Ga", "Ga", "Ga", "Ga", "N", "N", "N", "N", "Ga", "Ga", "Ga", "Ga", "N", "N", "N", "N", "Ga", "Ga", "Ga", "Ga", "N", "N", "N", "N", "Ga", "Ga", "Ga", "Ga", "N", "N", "N", "N", "Ga", "Ga", "Ga", "Ga", "N", "N", "N", "N", "Ga", "Ga", "Ga", "Ga", "S", "S", "S", "Cu", "Cu", "Cu", "Cu", "Cu", "S", "Cu", "Cu", "Cu", "S", "S", "S", "S", "S", "S", "S", "S", "Cu", "Cu", "Cu"], "cartesian_positions_angstrom": [[3.007, 5.759, -18.215], [3.694, 2.413, -18.038], [0.981, 2.944, -15.918], [4.219, 6.832, -14.347], [3.237, -0.146, -15.382], [-0.87, 3.032, -14.586], [4.869, 0.901, -14.174], [-1.438, 4.869, -13.57], [2.798, 5.128, -12.6], [4.138, 2.709, -12.59], [3.53, 0.204, -12.472], [1.844, 2.948, -12.452], [3.17, 5.5, -10.676], [1.615, 2.775, -10.712], [4.749, 2.762, -10.692], [3.185, -0.001, -10.606], [-0.051, 1.819, -10.153], [-1.609, 4.594, -10.096], [1.592, 4.643, -10.005], [3.222, 1.823, -10.01], [-0.0, 1.846, -8.132], [-1.603, 4.607, -8.095], [1.591, 4.593, -8.066], [3.174, 1.847, -8.063], [0.003, 0.006, -7.474], [-1.592, 2.772, -7.472], [-0.015, 5.516, -7.467], [1.579, 2.757, -7.45], [-0.0, 0.003, -5.509], [4.782, 2.762, -5.499], [-0.008, 5.52, -5.512], [1.586, 2.756, -5.497], [1.589, 4.608, -4.878], [3.187, 1.833, -4.875], [-1.595, 4.607, -4.873], [-0.006, 1.836, -4.864], [1.594, 4.602, -2.917], [3.188, 1.841, -2.917], [-1.594, 4.602, -2.917], [0.0, 1.841, -2.917], [0.0, 0.0, -2.277], [4.783, 2.761, -2.277], [0.0, 5.522, -2.277], [1.594, 2.761, -2.277], [0.0, 0.0, -0.32], [4.783, 2.761, -0.32], [0.0, 5.522, -0.32], [1.594, 2.761, -0.32], [1.594, 4.602, 0.32], [3.188, 1.841, 0.32], [-1.594, 4.602, 0.32], [0.0, 1.841, 0.32], [1.594, 4.602, 2.277], [3.188, 1.841, 2.277], [-1.594, 4.602, 2.277], [0.0, 1.841, 2.277], [0.0, 0.0, 2.917], [4.783, 2.761, 2.917], [0.0, 5.522, 2.917], [1.594, 2.761, 2.917], [0.002, 0.01, 4.884], [4.795, 2.749, 4.878], [0.009, 5.521, 4.887], [1.599, 2.763, 4.881], [1.604, 4.602, 5.497], [3.196, 1.847, 5.496], [-1.59, 4.592, 5.492], [0.014, 1.849, 5.506], [0.019, 1.842, 7.485], [-1.602, 4.581, 7.466], [1.601, 4.62, 7.463], [3.194, 1.829, 7.47], [-0.016, 5.509, 8.062], [-1.588, 2.74, 8.09], [1.617, 2.782, 8.067], [0.014, 0.0, 8.088], [-0.051, 5.493, 10.03], [-1.579, 2.695, 10.092], [1.636, 2.813, 10.046], [0.029, 0.006, 10.072], [3.172, 1.801, 10.66], [-1.612, 4.546, 10.7], [1.587, 4.668, 10.652], [0.068, 1.846, 10.676], [1.373, 5.467, 12.871], [-1.836, 4.205, 12.989], [0.74, 2.066, 12.929], [2.649, 0.973, 13.065], [2.475, 3.453, 13.582], [4.948, 2.093, 13.875], [0.336, 0.291, 14.431], [0.11, 4.146, 14.418], [3.288, 2.209, 15.481], [2.26, 4.043, 16.174], [2.383, 0.358, 16.172], [-1.134, 2.006, 16.553], [0.12, 3.936, 16.637], [0.257, 0.276, 16.661], [-2.327, 3.051, 19.799], [4.365, 1.23, 18.747], [2.444, 1.844, 19.221], [-0.474, 3.359, 23.5], [6.623, -0.296, 21.466], [2.982, -0.764, 21.938], [5.347, 0.338, 24.379], [1.82, 2.27, 23.444], [1.372, -0.471, 24.383]]}, "structure_relaxed_in_r2scan": {"lattice_angstrom": [[6.377, 0.0, 0.0], [-3.188, 5.523, 0.0], [-0.094, -1.625, 41.196]], "species": ["S", "S", "S", "Cu", "Cu", "Cu", "S", "S", "Cu", "Cu", "Cu", "S", "N", "N", "N", "N", "Ga", "Ga", "Ga", "Ga", "N", "N", "N", "N", "Ga", "Ga", "Ga", "Ga", "N", "N", "N", "N", "Ga", "Ga", "Ga", "Ga", "N", "N", "N", "N", "Ga", "Ga", "Ga", "Ga", "N", "N", "N", "N", "Ga", "Ga", "Ga", "Ga", "N", "N", "N", "N", "Ga", "Ga", "Ga", "Ga", "N", "N", "N", "N", "Ga", "Ga", "Ga", "Ga", "N", "N", "N", "N", "Ga", "Ga", "Ga", "Ga", "N", "N", "N", "N", "Ga", "Ga", "Ga", "Ga", "S", "S", "S", "Cu", "Cu", "Cu", "Cu", "Cu", "S", "Cu", "Cu", "Cu", "S", "S", "S", "S", "S", "S", "S", "S", "Cu", "Cu", "Cu"], "cartesian_positions_angstrom": [[3.008, 5.982, -18.157], [3.676, 2.866, -18.177], [1.084, 2.847, -15.779], [4.553, 6.885, -14.089], [3.194, -0.278, -15.364], [-0.86, 2.918, -14.665], [4.748, 0.879, -14.186], [-1.479, 4.733, -13.55], [2.826, 5.374, -12.613], [4.146, 2.695, -12.58], [3.511, 0.194, -12.477], [1.827, 2.945, -12.448], [3.163, 5.497, -10.682], [1.606, 2.745, -10.706], [4.744, 2.747, -10.675], [3.178, -0.016, -10.612], [-0.062, 1.811, -10.136], [-1.618, 4.581, -10.1], [1.587, 4.624, -10.013], [3.216, 1.808, -10.002], [0.003, 1.837, -8.136], [-1.602, 4.593, -8.103], [1.59, 4.583, -8.068], [3.177, 1.832, -8.06], [0.004, -0.002, -7.479], [-1.589, 2.758, -7.479], [-0.016, 5.505, -7.461], [1.58, 2.746, -7.451], [-0.005, -0.0, -5.51], [4.781, 2.757, -5.51], [-0.006, 5.517, -5.5], [1.586, 2.756, -5.495], [1.59, 4.6, -4.88], [3.186, 1.837, -4.881], [-1.601, 4.598, -4.88], [-0.007, 1.836, -4.875], [1.594, 4.602, -2.917], [3.188, 1.841, -2.917], [-1.594, 4.602, -2.917], [0.0, 1.841, -2.917], [0.0, 0.0, -2.277], [4.783, 2.761, -2.277], [0.0, 5.522, -2.277], [1.594, 2.761, -2.277], [0.0, 0.0, -0.32], [4.783, 2.761, -0.32], [0.0, 5.522, -0.32], [1.594, 2.761, -0.32], [1.594, 4.602, 0.32], [3.188, 1.841, 0.32], [-1.594, 4.602, 0.32], [0.0, 1.841, 0.32], [1.594, 4.602, 2.277], [3.188, 1.841, 2.277], [-1.594, 4.602, 2.277], [0.0, 1.841, 2.277], [0.0, 0.0, 2.917], [4.783, 2.761, 2.917], [0.0, 5.522, 2.917], [1.594, 2.761, 2.917], [-0.001, -0.003, 4.877], [4.782, 2.75, 4.876], [-0.007, 5.515, 4.879], [1.593, 2.758, 4.879], [1.593, 4.6, 5.501], [3.187, 1.834, 5.503], [-1.602, 4.587, 5.502], [0.001, 1.836, 5.509], [0.013, 1.83, 7.475], [-1.608, 4.564, 7.462], [1.595, 4.603, 7.46], [3.19, 1.822, 7.463], [-0.023, 5.498, 8.071], [-1.592, 2.725, 8.113], [1.61, 2.765, 8.087], [0.007, -0.013, 8.098], [-0.065, 5.472, 10.014], [-1.591, 2.684, 10.096], [1.625, 2.794, 10.046], [0.009, -0.012, 10.067], [3.16, 1.774, 10.719], [-1.626, 4.534, 10.72], [1.562, 4.641, 10.664], [0.057, 1.83, 10.695], [1.362, 5.43, 12.858], [-1.897, 4.098, 13.006], [0.764, 2.007, 12.921], [2.845, 1.262, 13.11], [2.36, 3.583, 13.896], [5.17, 2.145, 14.158], [0.486, 0.237, 14.362], [-0.013, 4.372, 14.401], [3.249, 1.942, 15.373], [2.306, 3.643, 16.585], [2.426, 0.185, 16.823], [-1.188, 1.817, 16.794], [0.082, 3.647, 16.486], [0.222, 0.069, 16.529], [-2.286, 3.923, 19.835], [3.869, 0.951, 18.474], [2.706, 2.597, 18.847], [-0.251, 3.436, 23.492], [6.126, -0.502, 21.027], [3.016, -0.481, 22.118], [5.537, 0.82, 24.022], [1.803, 2.5, 23.654], [1.347, -0.807, 24.549]]}}], "notes_on_the_results": {"notes": ["the search could add or remove atoms at the chemical potentials given, as if from a reservoir, and the interface energy includes what that gained; had the two crystals been their only source, with pure elements left over, the same cells would give 2.18 J/m², or less if those elements reacted in turn", "in cell 1 the thin contact has sheared, changed its structure or lost its order, as most atoms in its middle have left its crystal's sites, and the interface energy includes what that gained"]}, "run_times": ["structure search with the learned potential PET-MAD (107 atoms): 689 s on 16 vCPUs (AMD EPYC).", "r²SCAN relaxation in our DFT code (107 atoms): 239 s on 16 vCPUs (Intel Xeon).", "r²SCAN single point in our DFT code (107 atoms): 1,324 s on 16 vCPUs (Intel Xeon)."]}